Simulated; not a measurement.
{"formula": "Ba2Ta2O7", "space_group": "Imma", "property": "infrared spectrum", "method": {"name": "r²SCAN, from the harmonic vibrations at Γ and the Born charges", "program": "dft", "known_error": "In our tests of r²SCAN on 200 measured infrared and Raman lines of 41 crystals, half of the frequencies were within 1.6% and nine in ten within 7%, soft ones worst, but no intensity was compared with a measurement."}, "notes": ["By symmetry, the optical modes are 6Ag + 4B1g + 5B2g + 6B3g, seen in Raman spectra alone; 13B1u + 11B2u + 10B3u, seen in infrared spectra alone; and 8Au, seen in neither.", "Only a few kinds of bond are examined in naming a mode's motion, so it may also stretch others.", "The lines are at their harmonic, transverse frequencies, and a negative one is imaginary. Stability away from Γ wasn't calculated. Intensities are areas, averaged over directions and for a mole of the formula as it's written. A relative one has the largest as 100, and is null where symmetry forbids the line. Brackets give the direction of the field that is absorbed. Only the main shares of the kinetic energy are given.", "The values leave out spin–orbit coupling.", "The remaining notes are on the crystal's structure and ground state.", "In a wide-gap oxide of Ti, V, Nb, Ta, Mo or W, the gap in r²SCAN is typically 0 to 15% below the measured edge of absorption, by our tests.", "With spin–orbit coupling a gap in r²SCAN is usually too narrow, so it needn't be nearer the real one than the gap without."], "caution": "Some of these results are doubtful; see the notes after them.", "values": {"infrared_active_lines": 34, "strongest_line_cm-1": null, "as_calculated_for_the_unstable_structure": {"strongest_line_cm-1": 146, "its_intensity_km_per_mol": 2163, "total_intensity_km_per_mol": 16819, "highest_polar_longitudinal_frequency_cm-1": 716, "lines": [{"frequency_cm-1": -37, "symmetry": "B3u (∥ a)", "relative_intensity": 31, "raman_active": false, "kinetic_energy": "Ta 68%, Ba 24%"}, {"frequency_cm-1": -14, "symmetry": "B3u (∥ a)", "relative_intensity": 25, "raman_active": false, "kinetic_energy": "Ba 62%, Ta 28%"}, {"frequency_cm-1": 12, "symmetry": "B1u (∥ c)", "relative_intensity": 31, "raman_active": false, "kinetic_energy": "Ta 83%"}, {"frequency_cm-1": 16, "symmetry": "B2u (∥ b)", "relative_intensity": 37, "raman_active": false, "kinetic_energy": "Ta 44%, Ba 42%"}, {"frequency_cm-1": 18, "symmetry": "B1u (∥ c)", "relative_intensity": 6, "raman_active": false, "kinetic_energy": "Ba 86%"}, {"frequency_cm-1": 37, "symmetry": "Au", "relative_intensity": null, "raman_active": false, "kinetic_energy": "Ta 95%"}, {"frequency_cm-1": 37, "symmetry": "B3u (∥ a)", "relative_intensity": 4, "raman_active": false, "kinetic_energy": "Ta 51%, Ba 46%"}, {"frequency_cm-1": 67, "symmetry": "B2u (∥ b)", "relative_intensity": 2, "raman_active": false, "kinetic_energy": "Ba 74%, Ta 24%"}, {"frequency_cm-1": 70, "symmetry": "Au", "relative_intensity": null, "raman_active": false, "kinetic_energy": "Ba 91%"}, {"frequency_cm-1": 80, "symmetry": "B1u (∥ c)", "relative_intensity": 8, "raman_active": false, "kinetic_energy": "Ba 82%"}, {"frequency_cm-1": 85, "symmetry": "Au", "relative_intensity": null, "raman_active": false, "kinetic_energy": "Ba 67%, Ta 19%"}, {"frequency_cm-1": 88, "symmetry": "B3u (∥ a)", "relative_intensity": 5, "raman_active": false, "kinetic_energy": "Ba 74%, Ta 17%"}, {"frequency_cm-1": 93, "symmetry": "B1u (∥ c)", "relative_intensity": 0, "raman_active": false, "kinetic_energy": "Ba 74%"}, {"frequency_cm-1": 95, "symmetry": "B2u (∥ b)", "relative_intensity": 0, "raman_active": false, "kinetic_energy": "Ba 47%, Ta 41%"}, {"frequency_cm-1": 146, "symmetry": "B2u (∥ b)", "relative_intensity": 100, "raman_active": false, "kinetic_energy": "O 51%, Ba 35%"}, {"frequency_cm-1": 149, "symmetry": "B3u (∥ a)", "relative_intensity": 65, "raman_active": false, "kinetic_energy": "O 46%, Ba 37%, Ta 17%"}, {"frequency_cm-1": 151, "symmetry": "B1u (∥ c)", "relative_intensity": 17, "raman_active": false, "kinetic_energy": "Ba 41%, Ta 39%, O 19%"}, {"frequency_cm-1": 177, "symmetry": "B2u (∥ b)", "relative_intensity": 2, "raman_active": false, "kinetic_energy": "Ba 37%, O 33%, Ta 30%"}, {"frequency_cm-1": 180, "symmetry": "B1g", "relative_intensity": null, "raman_active": true, "kinetic_energy": "O 100%"}, {"frequency_cm-1": 185, "symmetry": "Au", "relative_intensity": null, "raman_active": false, "kinetic_energy": "Ta 41%, O 31%, Ba 28%"}, {"frequency_cm-1": 189, "symmetry": "B1u (∥ c)", "relative_intensity": 1, "raman_active": false, "kinetic_energy": "Ba 46%, Ta 29%, O 25%"}, {"frequency_cm-1": 196, "symmetry": "B3g", "relative_intensity": null, "raman_active": true, "kinetic_energy": "O 100%"}, {"frequency_cm-1": 201, "symmetry": "B3u (∥ a)", "relative_intensity": 81, "raman_active": false, "kinetic_energy": "O 69%, Ta 19%"}, {"frequency_cm-1": 225, "symmetry": "Au", "relative_intensity": null, "raman_active": false, "kinetic_energy": "O 86%"}, {"frequency_cm-1": 240, "symmetry": "B1u (∥ c)", "relative_intensity": 0, "raman_active": false, "kinetic_energy": "Ta 91%"}, {"frequency_cm-1": 246, "symmetry": "B2u (∥ b)", "relative_intensity": 66, "raman_active": false, "kinetic_energy": "O 45%, Ta 33%, Ba 21%"}, {"frequency_cm-1": 260, "symmetry": "B1u (∥ c)", "relative_intensity": 55, "raman_active": false, "kinetic_energy": "O 76%"}, {"frequency_cm-1": 263, "symmetry": "B3u (∥ a)", "relative_intensity": 13, "raman_active": false, "kinetic_energy": "O 64%, Ta 30%"}, {"frequency_cm-1": 284, "symmetry": "B3g", "relative_intensity": null, "raman_active": true, "kinetic_energy": "O 100%"}, {"frequency_cm-1": 288, "symmetry": "Au", "relative_intensity": null, "raman_active": false, "kinetic_energy": "O 95%"}, {"frequency_cm-1": 289, "symmetry": "B2u (∥ b)", "relative_intensity": 6, "raman_active": false, "kinetic_energy": "O 88%"}, {"frequency_cm-1": 291, "symmetry": "Ag", "relative_intensity": null, "raman_active": true, "kinetic_energy": "O 100%"}, {"frequency_cm-1": 300, "symmetry": "B2g", "relative_intensity": null, "raman_active": true, "kinetic_energy": "O 100%"}, {"frequency_cm-1": 317, "symmetry": "B3u (∥ a)", "relative_intensity": 7, "raman_active": false, "kinetic_energy": "O 81%, Ta 16%"}, {"frequency_cm-1": 318, "symmetry": "B1u (∥ c)", "relative_intensity": 0, "raman_active": false, "kinetic_energy": "O 76%, Ta 20%"}, {"frequency_cm-1": 323, "symmetry": "B1g", "relative_intensity": null, "raman_active": true, "kinetic_energy": "O 100%"}, {"frequency_cm-1": 324, "symmetry": "B2u (∥ b)", "relative_intensity": 0, "raman_active": false, "kinetic_energy": "O 64%, Ta 33%"}, {"frequency_cm-1": 339, "symmetry": "Ag", "relative_intensity": null, "raman_active": true, "kinetic_energy": "O 100%"}, {"frequency_cm-1": 343, "symmetry": "B2g", "relative_intensity": null, "raman_active": true, "kinetic_energy": "O 100%"}, {"frequency_cm-1": 351, "symmetry": "Au", "relative_intensity": null, "raman_active": false, "kinetic_energy": "O 71%, Ta 29%"}, {"frequency_cm-1": 354, "symmetry": "B1u (∥ c)", "relative_intensity": 37, "raman_active": false, "kinetic_energy": "O 77%, Ta 21%"}, {"frequency_cm-1": 358, "symmetry": "B2u (∥ b)", "relative_intensity": 0, "raman_active": false, "kinetic_energy": "O 89%"}, {"frequency_cm-1": 381, "symmetry": "B1g", "relative_intensity": null, "raman_active": true, "kinetic_energy": "O 100%"}, {"frequency_cm-1": 387, "symmetry": "B1u (∥ c)", "relative_intensity": 11, "raman_active": false, "kinetic_energy": "O 79%, Ta 19%"}, {"frequency_cm-1": 396, "symmetry": "B3g", "relative_intensity": null, "raman_active": true, "kinetic_energy": "O 100%"}, {"frequency_cm-1": 453, "symmetry": "Ag", "relative_intensity": null, "raman_active": true, "kinetic_energy": "O 100%"}, {"frequency_cm-1": 455, "symmetry": "B2g", "relative_intensity": null, "raman_active": true, "kinetic_energy": "O 100%"}, {"frequency_cm-1": 462, "symmetry": "B2u (∥ b)", "relative_intensity": 1, "raman_active": false, "kinetic_energy": "O 90%", "motion": "stretches Ta–O"}, {"frequency_cm-1": 465, "symmetry": "B3g", "relative_intensity": null, "raman_active": true, "kinetic_energy": "O 100%"}, {"frequency_cm-1": 470, "symmetry": "Ag", "relative_intensity": null, "raman_active": true, "kinetic_energy": "O 100%"}, {"frequency_cm-1": 473, "symmetry": "B3u (∥ a)", "relative_intensity": 16, "raman_active": false, "kinetic_energy": "O 95%", "motion": "stretches Ta–O"}, {"frequency_cm-1": 481, "symmetry": "B1u (∥ c)", "relative_intensity": 65, "raman_active": false, "kinetic_energy": "O 95%", "motion": "stretches Ta–O"}, {"frequency_cm-1": 496, "symmetry": "B1u (∥ c)", "relative_intensity": 18, "raman_active": false, "kinetic_energy": "O 95%", "motion": "stretches Ta–O"}, {"frequency_cm-1": 507, "symmetry": "B2u (∥ b)", "relative_intensity": 60, "raman_active": false, "kinetic_energy": "O 98%", "motion": "stretches Ta–O"}, {"frequency_cm-1": 510, "symmetry": "Au", "relative_intensity": null, "raman_active": false, "kinetic_energy": "O 97%", "motion": "stretches Ta–O"}, {"frequency_cm-1": 531, "symmetry": "B3u (∥ a)", "relative_intensity": 7, "raman_active": false, "kinetic_energy": "O 100%", "motion": "stretches Ta–O"}, {"frequency_cm-1": 564, "symmetry": "B2g", "relative_intensity": null, "raman_active": true, "kinetic_energy": "O 100%", "motion": "stretches Ta–O"}, {"frequency_cm-1": 580, "symmetry": "B1g", "relative_intensity": null, "raman_active": true, "kinetic_energy": "O 100%", "motion": "stretches Ta–O"}, {"frequency_cm-1": 610, "symmetry": "B3g", "relative_intensity": null, "raman_active": true, "kinetic_energy": "O 100%", "motion": "stretches Ta–O"}, {"frequency_cm-1": 696, "symmetry": "Ag", "relative_intensity": null, "raman_active": true, "kinetic_energy": "O 100%", "motion": "stretches Ta–O"}, {"frequency_cm-1": 815, "symmetry": "B3g", "relative_intensity": null, "raman_active": true, "kinetic_energy": "O 100%", "motion": "stretches Ta–O"}, {"frequency_cm-1": 824, "symmetry": "B2g", "relative_intensity": null, "raman_active": true, "kinetic_energy": "O 100%", "motion": "stretches Ta–O"}, {"frequency_cm-1": 847, "symmetry": "Ag", "relative_intensity": null, "raman_active": true, "kinetic_energy": "O 100%", "motion": "stretches Ta–O"}]}}, "structure": {"cell": {"a": 7.647, "b": 10.698, "c": 7.971}, "sites": [["Ba", "4a", 0, 0, 0], ["Ba", "4c", 0.25, 0.25, 0.25], ["Ta", "4b", 0, 0, 0.5], ["Ta", "4d", 0.25, 0.25, 0.75], ["O", "4e", 0, 0.25, 0.8358], ["O", "8h", 0, 0.0906, 0.2901], ["O", "16j", 0.1895, 0.1187, 0.5821]], "relaxed_in": "r²SCAN", "starting_structure": "a calculated one from the Materials Project"}, "ground_state": {"method": "r²SCAN", "program": "dft", "energy_above_hull_meV_per_atom": 52, "magnetic_order": "none"}, "notes_on_the_results": {"notes": ["The second strongest line, at 201 cm⁻¹, is 81% as strong as the strongest, so a small error could make them change places. No line or strength counts as a value, since the structure is unstable.", "The Born charges, as means over directions and each element's atoms, are 2.86 for Ba, 7.48 for Ta and −2.95 for O. A line's dipole needn't follow from the mean Born charges, since their principal values run from 2.11 to 3.50 for Ba and from −5.58 to −1.43 for O.", "An imaginary frequency means that in r²SCAN the crystal would distort along that vibration. Moving the atoms along the vibration at 37i cm⁻¹ would lower the space group to Ima2.", "The remaining notes are on the crystal's structure and ground state.", "Another structure of this formula, one from the Materials Project in space group Cmcm, lies 38 meV per atom below the crystal."]}, "run_times": {"this_property": ["r²SCAN DFPT Γ-point phonons, permittivity and Born charges with their ground state (22 atoms, 3×3×3 k-mesh, further k-points of its own for the field's response): 51 s on 16 vCPUs (Intel Xeon).", "r²SCAN DFPT Γ-point phonons with their ground state (22 atoms, 5×5×5 k-mesh): 1.9 min on 16 vCPUs (Intel Xeon).", "Together these used 43 vCPU-minutes."]}}